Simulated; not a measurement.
{"material": "amorphous Si₂₃Sb₅S₆₂Te₁₀", "nominal_atomic_percent": {"S": 62.0, "Sb": 5.0, "Si": 23.0, "Te": 10.0}, "how_its_cells_were_made": "A learned potential (a NEP) cooled 6 melts of about 100 atoms (starting temperature 1200 K) at 0.7 K/ps, under 0.3 GPa, and another, PET-MAD, annealed them. VASP, in r²SCAN+rVV10 without spin, then relaxed each glass's atoms and volume at 0 K. The melts were cooled under a load, which was chosen to bring six trial glasses near their measured densities. So fast a quench leaves more disorder than a real glass has, and the composition may really crystallise or unmix.", "cell": "Number 6 of 6. One cell's values scatter about the glass's.", "atoms_in_the_cell": {"S": 63, "Sb": 6, "Si": 23, "Te": 10}, "structure": {"method": "A learned potential's quench, last relaxed in r²SCAN+rVV10 by our DFT code.", "cubic_cell_side_angstrom": 14.298, "positions_angstrom": {"S": [[8.36, 0.42, 7.77], [2.71, 2.99, 2.92], [5.56, 4.91, 12.33], [8.34, 0.69, 0.95], [7.91, 0.34, 4.26], [9.07, 5.03, 5.65], [8.1, 12.79, 11.88], [9.2, 6.75, 10.78], [0.91, 1.02, 0.01], [12.06, 8.03, 5.64], [13.56, 0.72, 9.63], [4.65, 5.58, 1.43], [11.4, 5.6, 3.09], [6.55, 2.09, 10.51], [5.97, 6.93, 8.48], [6.83, 11.9, 2.63], [11.68, 0.17, 1.82], [12.13, 8.5, 1.94], [11.17, 3.19, 0.55], [4.04, 10.13, 4.04], [9.31, 12.02, 6.25], [5.37, 0.44, 10.64], [7.89, 1.91, 12.08], [8.7, 9.34, 9.06], [6.65, 9.7, 6.11], [2.64, 0.68, 8.58], [10.59, 2.45, 4.06], [12.52, 4.51, 6.25], [4.94, 2.32, 0.19], [4.59, 0.08, 2.84], [11.09, 12.69, 9.26], [7.86, 4.33, 0.74], [13.76, 3.07, 2.82], [9.35, 8.46, 3.75], [4.44, 10.71, 0.42], [5.81, 12.85, 5.94], [13.48, 13.3, 4.27], [14.21, 12.18, 7.69], [4.23, 1.88, 5.91], [5.31, 6.71, 4.97], [0.68, 10.36, 4.94], [3.19, 5.29, 7.26], [3.06, 8.52, 6.97], [2.42, 2.42, 11.57], [14.05, 6.88, 13.49], [1.49, 11.13, 13.06], [2.52, 13.11, 5.5], [6.1, 3.24, 3.44], [1.28, 9.2, 1.53], [13.7, 3.49, 12.1], [11.7, 0.34, 6.71], [1.85, 12.44, 2.0], [0.01, 6.97, 7.9], [0.61, 3.7, 8.73], [7.03, 9.77, 10.24], [6.43, 8.63, 2.49], [0.89, 6.44, 4.81], [6.77, 7.5, 13.7], [1.89, 4.45, 0.08], [3.21, 7.57, 13.38], [1.91, 5.78, 10.93], [9.29, 5.33, 12.35], [0.56, 1.59, 6.25]], "Sb": [[7.88, 7.87, 7.22], [9.74, 8.55, 1.31], [6.54, 12.56, 9.87], [1.01, 1.19, 2.54], [10.59, 0.96, 14.07], [14.16, 11.12, 2.73]], "Si": [[2.29, 10.81, 0.73], [13.44, 6.44, 6.02], [1.04, 3.84, 10.77], [5.28, 10.42, 2.34], [6.17, 13.46, 3.91], [10.13, 13.5, 7.54], [4.36, 2.01, 3.77], [11.3, 7.64, 3.71], [5.88, 3.85, 1.4], [2.51, 0.69, 6.44], [7.39, 5.49, 13.28], [12.76, 13.62, 8.25], [0.45, 12.36, 5.6], [1.1, 2.81, 13.24], [7.82, 13.53, 6.07], [4.91, 6.38, 13.75], [0.74, 1.61, 8.38], [1.79, 6.82, 6.72], [11.87, 2.25, 2.34], [4.51, 6.93, 6.96], [10.94, 4.42, 4.8], [1.66, 6.1, 13.04], [5.64, 8.76, 4.5]], "Te": [[6.53, 0.64, 13.69], [10.77, 5.74, 9.23], [12.04, 11.42, 13.71], [11.25, 9.25, 12.05], [13.58, 8.06, 11.41], [4.16, 11.34, 10.58], [2.66, 13.05, 12.16], [7.99, 10.45, 12.53], [9.21, 3.98, 7.82], [9.64, 11.4, 0.8]]}}, "density": {"method": "The volume that VASP's r²SCAN+rVV10 gave after the learned potential's quench.", "known_error": "It was about 4% under the measured density in 32 chalcogenide glasses and films.", "g_per_cm3": 2.65}, "thermal_conductivity": {"method": "Calculated by the harmonic theory of Allen and Feldman, in r²SCAN+rVV10 without spin, by our plane-wave PAW DFT code. That relaxed the cell's atoms again at its volume, to 0.003 eV/Å, and found its force constants by perturbation theory, at 300 eV and Γ. They were interpolated to 4×4×4 wavevectors, with the long-ranged forces of the Born charges. A mode's diffusivity sums its couplings to the others by the heat flux, and we gave that sum's delta function a Gaussian's standard deviation of 0.66 meV, which is four spacings of the lower half of the modes. The modes have Bose–Einstein statistics, and the structure is frozen at every temperature. Anharmonicity, the long free paths of sound waves, any electrons' heat and a film's interfaces are left out.", "known_error": "It usually reads low, and it failed its check on changes. For about 35 chalcogenide glasses and films at room temperature, it gave a median of about 0.75 of the measured value, and 0.6 to 1.15 for eight in ten. Most bulk selenides read about 0.7, as did Ge₂Sb₂Te₅, the best-measured film, while one laboratory's films and two Te-rich glasses mostly read high. It followed the changes among bulk Ge–Ga–Se glasses, but among like tellurides it did worse than assuming none. Other temperatures are unchecked, and many such glasses soften or crystallise below 600 K.", "at_300_k_w_per_m_k": 0.172, "along_x_y_and_z_at_300_k_w_per_m_k": [0.222, 0.136, 0.158], "by_temperature_w_per_m_k": {"100 K": 0.133, "150 K": 0.15, "200 K": 0.161, "250 K": 0.167, "300 K": 0.172, "400 K": 0.178, "500 K": 0.181, "600 K": 0.182}}, "dielectric_response": {"method": "Perturbation theory in r²SCAN+rVV10 by our DFT code, on one shifted k-point, with the ions' part from the harmonic modes at Γ. One soft mode can dominate that part in a cell.", "known_error": "These weren't checked against measurements, and defect levels in a quenched cell's gap can inflate them. In 99 chalcogenide cells the electronic constant was a median 6% above that of a method in VASP, and the static one 9%.", "electronic_dielectric_constant": 4.87, "static_dielectric_constant": 7.55, "mean_born_charges_e": {"S": -1.27, "Sb": 2.52, "Si": 2.55, "Te": 0.63}}, "run_times": ["r²SCAN+rVV10 relaxation, perturbation theory with a field and Allen–Feldman sums in our DFT code (102 atoms): 481 s on 16 vCPUs (AMD EPYC)."]}